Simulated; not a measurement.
{"formula": "InAlCrF6", "space_group": "C2", "property": "lattice thermal conductivity", "of": {"temperature_K": 600}, "method": {"name": "the phonons' Boltzmann equation with three-phonon, four-phonon and isotope scattering but none by spins, and wave-like tunnelling between branches, on forces from r²SCAN+U", "program": "The DFT code, phono3py 4.13 and FourPhonon 1.3, with our own scripts for the force constants", "known_error": "In our tests near 300 K, some in PBEsol, crystals that were too anharmonic for this method or had imaginary modes came out at 0.3 to 4 times the measured value."}, "notes": ["The crystal is taken as perfectly ordered, and any mixing of its elements on one kind of site, as in a solid solution, would usually lower the conductivity, and greatly if their masses differ widely.", "The forces are those of the ferromagnetic state that was calculated, at 0 K. Heat that the spins carry is left out, and so is their scattering of phonons. That scattering would lower the lattice's part, above all where the spins are disordered. In our test at 300 K, MnF₂, MnO and MnTe, and NiO and Fe₂O₃ with a U, came out at 0.7 to 1.4 times their measured conductivities, but Cr₂O₃ at 3.4 times.", "An element's sites are numbered in the order in which the structure lists them.", "Wavevectors q are in the reciprocal axes of the conventional cell. After ≡ comes the shortest equivalent one.", "The remaining notes are on the crystal's structure and ground state.", "In our tests on five chlorides and bromides, the gap in r²SCAN with a U was up to 1.5 eV too narrow. We have tested no fluoride, whose gap may be several eV too narrow.", "r²SCAN+U can choose the wrong magnetic order, or give one to a crystal that really has none."], "caution": "Some of these results are doubtful; see the notes after them.", "structure": {"cell": {"a": 5.537, "b": 8.86, "c": 5.88, "beta": 91.19}, "sites": [["In", "2a", 0, 0, 0], ["Al", "2b", 0, 0.3226, 0.5], ["Cr", "2b", 0, 0.6607, 0.5], ["F", "4c", 0.1165, 0.4801, 0.6758], ["F", "4c", 0.1304, 0.189, 0.6928], ["F", "4c", 0.2144, 0.816, 0.6516]], "relaxed_in": "r²SCAN+U (U = 1 eV on Cr)", "starting_structure": "a calculated one from the Alexandria database"}, "values": {"conductivity_W_per_m_K": null}, "ground_state": {"method": "r²SCAN+U", "program": "dft", "energy_above_hull_meV_per_atom": 105, "magnetic_order": "ferromagnetic", "kind_of_order_is_decided_in_this_method": false}, "notes_on_the_results": {"notes": ["The conductivity isn't settled, since at 600 K the calculated widths of its phonons are on average 17.6% of their frequencies, counting none as over 100%, and we trust this perturbation theory only up to 8%. Without four-phonon scattering, whose calculated rates are unsure once they are so high, the mean width would be 9.0%. The fitted force constants give no imaginary phonon.", "The solution itself came to 0.71 W/(m K), as a mean over directions. That and the figures below may be far off, and count as no values. In our tests, crystals that were too anharmonic mostly came out at 0.4 to 0.9 times their measured conductivities, but CuI at 4 times. The force constants were fitted to the forces in 158 randomly displaced supercells, with Born charges found by perturbation theory with PBEsol+U, on the crystal as relaxed in that, with a U of 2.8 eV on Cr.", "By direction, the solution came to 0.76 W/(m K) along a, 0.93 along b and 0.44 along c.", "The heat capacity is 2.46 MJ/(m³ K). In displacements as large as classical thermal motion's, the cubic forces are 26% of the harmonic ones. The strongest bonds set that figure, which says little of a loosely held atom. Over all the modes, most of which carry little heat, the phonons' widths are on average 17.6% of their frequencies, and would be 9.0% without four-phonon scattering. Four-phonon collisions make 38% of the scattering of those that carry the heat.", "Half of the heat is carried by phonons below 61 cm⁻¹, and nine tenths below 436, in a spectrum that reaches 649. Half is carried by free paths of over 0.50 nm, in modes that hold 5.1% of the heat capacity. Half is carried by phonons that are faster than 1.6 km/s, and half by those that live longer than 0.29 ps. These medians follow whichever modes still carry the heat, so more scattering can raise them. Those figures are of the mean over directions. In the worst one, half of the heat is carried by modes that hold 0.70% of the heat capacity, and the carriers' velocities have a median component that way of 1.2 km/s, and their lifetimes a median of 0.91 ps. In the best, those are 2.9%, 1.4 km/s and 0.24 ps.", "By frequency, in steps of 100 cm⁻¹ from zero, the shares of the heat are 57, 15, 11, 5, 4 and 3%, with 4% above 600. By branch, counted from the lowest at each wavevector, the first 6 carry 16, 20, 12, 2, 2 and 4%, and the other 21 together 44%.", "These are the 8 modes with the largest shares of the heat on this mesh of 1,134 wavevectors, each with its number of equivalent wavevectors, its frequency, speed and lifetime, and their joint share: branch 3 at q = (0, 1/7, 0), ×2, 25 cm⁻¹, 4.4 km/s, 3.9 ps, 2.6%; branch 2 at q = (0, 1/7, 0), ×2, 11 cm⁻¹, 2.0 km/s, 12 ps, 1.7%; branch 2 at q = (0, 1/7, 1/9), ×4, 17 cm⁻¹, 2.0 km/s, 5.0 ps, 1.4%; branch 2 at q = (1/9, 0, 0), ×2, 11 cm⁻¹, 2.0 km/s, 7.2 ps, 1.4%; branch 3 at q = (1/9, 1/7, 0), ×4, 36 cm⁻¹, 3.5 km/s, 1.4 ps, 1.3%; branch 3 at q = (1/9, 0, 0), ×2, 28 cm⁻¹, 3.9 km/s, 1.8 ps, 1.2%; branch 1 at q = (0, 1/7, 1/9), ×4, 14 cm⁻¹, 2.0 km/s, 4.0 ps, 1.2%; branch 3 at q = (0, 1/7, 1/9), ×4, 29 cm⁻¹, 3.5 km/s, 1.3 ps, 1.1%. The modes nearest Γ also stand for the longer waves that the mesh misses, so their shares, and those of the lowest frequencies, depend on the mesh. The four-phonon rates are sampled at random, so the lifetime and share of a mode that is scattered mostly that way can be far off.", "It would be 24% higher without four-phonon scattering, the same with one isotope of each element, and the same by relaxation times, which treat every collision as resisting the flow. Tunnelling between modes gives 69% of it, or 0.49 W/(m K), which is left out of the shares of the heat above. Our own correction for the longest sound waves, which phono3py's mesh samples poorly, gives 2% of the conductivity. In grains of 100 nm, whose walls scatter every phonon, it is 0.70 W/(m K), or 99% as much. That includes 0.49 W/(m K) of tunnelling, which was calculated again with the walls' scattering added to the modes' widths. Of the heat in those grains, tunnelling aside, half is carried below 70 cm⁻¹ and nine tenths below 438, and the lowest three branches carry 46%. With tunnelling, the conductivity within such a grain is 0.76 W/(m K) along a, 0.92 along b and 0.43 along c. Tunnelling isn't calculated again for the mean values without four-phonon scattering and with one isotope of each element, but is held at 0.49 W/(m K).", "By the fitted force constants, the lowest optical mode at Γ is 55 cm⁻¹, with 61% of its kinetic energy on In and 25% on F; and the lowest mode of the waves that double the cell, at the zone-boundary point q = (1, 0, 0) ≡ (0, 1, 0), is 15 cm⁻¹, with 75% of its kinetic energy on F (47% on F2 and 19% on F3) and 11% on Al. Under 40 cm⁻¹ the fit can be off by tens of cm⁻¹, and can hide a weak instability. A mode can be low because its atoms are heavy, so these shares needn't show which atom is held most loosely.", "At 600 K its phonons are strongly damped. Heat then also shifts their frequencies, which is left out, and can change the value by a third or more.", "In its harmonic spectrum, by frozen waves, a mode at Γ or on the zone's boundary is too soft, beside the calculation's noise, to be sure of its frequency or that it's real.", "The remaining notes are on the crystal's structure and ground state.", "The magnetic order is undecided, since the lowest states are too close to rank with confidence.", "The gap depends on the order: in r²SCAN+U and on the same k-points, another state, with opposed spins and no net moment, has a gap that is 0.07 eV wider."]}, "run_times": {"this_property": ["Drawing of randomly displaced supercells: 1 s on 4 vCPUs (Intel Xeon).", "r²SCAN+U single point, 134 runs (spin-polarised): from 9 s (27 atoms, 12 k-points) to 32 s (45 atoms, 12 k-points) on 16 vCPUs (AMD EPYC), summing to 38 min.", "r²SCAN+U single point, 28 runs (spin-polarised): from 20 s (27 atoms, 2×2×2 k-mesh) to 40 s (36 atoms, 6 k-points) on 4 vCPUs (AMD EPYC), summing to 15 min.", "PBEsol+U single point, 4 runs (9 atoms, spin-polarised): from 8 s (45 k-points, light settings) to 11 s (60 k-points) on 4 vCPUs (AMD EPYC), summing to 38 s.", "PBEsol+U search for the lowest filling of the orbitals, 2 runs (9 atoms, 3×3×3 k-mesh, spin-polarised, light settings): 5 to 6 s each on 4 vCPUs (AMD EPYC).", "PBEsol+U relaxation (9 atoms, 60 k-points, spin-polarised, 7 steps): 25 s on 4 vCPUs (AMD EPYC).", "PBEsol+U relaxation (9 atoms, 288 k-points, spin-polarised, 2 steps): 13 s on 16 vCPUs (AMD EPYC).", "PBEsol+U single point with band energies (9 atoms, 288 k-points, bands at 117 k-points, spin-polarised): 19 s on 16 vCPUs (AMD EPYC).", "PBEsol+U single point with band energies, 2 runs (9 atoms, 288 k-points, spin-polarised): 33 s (bands at 10 k-points) and 34 s (bands at 34 k-points) on 4 vCPUs (AMD EPYC).", "PBEsol+U DFPT permittivity and Born charges with their ground state (9 atoms, 5×5×5 k-mesh, further k-points of its own for the field's response, spin-polarised): 21 s on 16 vCPUs (AMD EPYC).", "phono3py and FourPhonon, phonon Boltzmann transport with three-phonon scattering and randomly sampled four-phonon processes, after a fit of force constants to given forces (9 atoms, 1,134 three-phonon q-points): 6.6 min on 16 vCPUs (AMD EPYC).", "Together these used 13 vCPU-hours."]}}